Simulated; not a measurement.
{"formula": "Ag2AlBSe4", "space_group": "I-4", "property": "point defect", "of": {"defect": "Si on B's site"}, "method": {"name": "r²SCAN supercell at one k-point, searched from several starting structures in PBEsol, corrected for its size, and set against HSE06's band edges", "program": "VASP 6.6.1, with our DFT code for the band edges and the permittivity, and pydefect 0.10.1 for the correction"}, "notes": ["Charges from +1 to −3 were calculated, in a supercell of 48 atoms whose images lie 10.6 Å apart. There, at one mean-value k-point, away from Γ, VASP relaxed 20 defect structures with PBEsol, and then, with r²SCAN, the best at each charge that the defect held. A relaxation stops, often at its first step in the second functional, once it is predicted to gain under 4 meV more in the first or 8 meV in the second, and that gain is counted. One that runs out of steps may have up to 50 meV left. The size correction (after Kumagai and Oba) uses a static permittivity of 8.7 to 9.8 by axis.", "Only the nearest neighbours are listed, so longer bonds may be left out.", "The remaining notes are on the crystal's structure and ground state.", "r²SCAN puts Cu's and Ag's filled d levels too high, so such a compound's gap is typically 0.6 to 1.1 eV too narrow, and can close."], "caution": "Some of these results are doubtful; see the notes after them.", "structure": {"cell": {"a": 5.87, "c": 10.145}, "sites": [["Ag", "2a", 0, 0, 0], ["Ag", "2c", 0, 0.5, 0.25], ["Al", "2b", 0, 0, 0.5], ["B", "2d", 0, 0.5, 0.75], ["Se", "8g", 0.191, 0.2773, 0.635]], "relaxed_in": "r²SCAN", "starting_structure": "a calculated one from the Alexandria database"}, "values": {"host_band_gap_eV": 2.36, "stable_charges": [1, -1], "transition_levels": [{"charges": "+1/-1", "above_valence_band_eV": 1.94, "below_conduction_band_eV": 0.43}], "formation_energy_with_fermi_level_at_valence_band_top_eV": {"+1": -0.01, "-1": 3.86, "-2": 6.57, "-3": 9.47}, "formation_energy_with_fermi_level_in_mid_gap_eV": 1.17, "growth_for_these_energies": {"favours_the_defect": "most", "chemical_potentials_from_elements_at_0_K_eV": {"Si": -1.83, "B": -0.37}, "in_equilibrium_with": ["the phases into which the crystal would decompose, in its place", "solid BSe₂ from the Materials Project", "solid Ag₉AlSe₆ from the Materials Project", "solid AgAlSe₂ from the Materials Project", "solid Ag₈SiSe₆ from Alexandria"]}}, "ground_state": {"method": "r²SCAN", "program": "our DFT code", "energy_above_hull_meV_per_atom": 37, "magnetic_order": "none"}, "notes_on_the_results": {"notes": ["Aligned by the mean electrostatic potential, HSE06's valence-band top lies 0.41 eV below r²SCAN's, and its conduction-band bottom 0.17 eV above r²SCAN's, whose gap is 1.78 eV with the supercell's settings. Unless it is said below, a deep level stays put while those edges move, so its depth changes by that edge's shift.", "The level (+1/−1) takes more than one electron at once (negative U), and there the charge 0 lies 0.21 eV higher with its electron self-trapped (and its self-interaction taken out).", "At a charge of +1, it has 4 Se at 2.26 Å, where B had 4 Se at 2.08 Å. At a charge of −1, it has 3 Se at 2.39 to 2.43 Å and 2 Ag at 2.66 to 2.71 Å, where B had 4 Se at 2.08 Å (of which 1 Se is now 3.86 Å away), and lies 1.7 Å off the site.", "These energies put the crystal 37 meV per atom above its competing phases of other formulas, so it is taken as level with them, which narrows the chemical potentials' range or fixes them.", "The following capture's numbers are only for information, and aren't settled, since one of its two states is never stable. At a charge of 0 the defect can capture a hole from the valence-band top, which frees 2.14 eV. The atoms then move, by 5.7 amu^½ Å in mass-weighted distance, and give 0.58 eV to phonons, so the emission peaks at 1.57 eV. Of that relaxation, 0.07 eV is the correction for the cell's size, mostly for the ions' polarisation beyond it. The motion and its forces are only those within the cell. By the forces that set off that motion, the phonons' mean energy is 24 meV, and so the Huang–Rhys factor is 24. That makes the band 0.28 eV wide at half its height in the cold, and 0.42 eV at 300 K. The two states' parabolas cross 1.1 eV up, which is the classical barrier to capture without light. Any error in HSE06's gap passes into these energies. This capture is at the level (+1/0), 2.14 eV above the valence-band top and 0.22 eV below the conduction-band bottom. That isn't among the levels above, since the state at a charge of 0 misses being stable by 0.21 eV where it comes nearest. In that state the electron traps itself. 25% of its orbital is on one Si, with 46% in all on four Se nearby. The Si's 4 bonds to Se, of 2.26 Å, lengthen by between 0.10 and 0.15 Å.", "At a charge of −3 at least one starting structure didn't settle, or rearranged the whole cell, and is left out.", "With the Fermi level at the valence-band top, the formation energy is 2.13 eV at a charge of 0. By these runs that charge is never stable.", "With the Fermi level less than 0.01 eV above the valence-band top its energy is below zero, so it would form until it had pushed the Fermi level back."], "on_the_method": {"known_error": "Twenty donors' levels were 0.15 eV from measured ones on average, but the seven deeper than 0.1 eV were 0.4 off and the worst 1.4; formation energies were 0.5 eV off for Schottky and Frenkel pairs, nearly all in halides, and a like calculation of neutral oxygen vacancies was 0.8 eV off."}}, "run_times": {"this_property": ["Our DFT code, r²SCAN single point (8 atoms, 4×4×4 k-mesh): 5 s on 4 vCPUs (AMD EPYC 9R45).", "Our DFT code, HSE06 single point with band energies (8 atoms, 4×4×4 k-mesh, bands at 1 k-point): 47 s on 16 vCPUs (AMD EPYC).", "Our DFT code, r²SCAN single point with band energies (8 atoms, 5×5×5 k-mesh, bands at 4 k-points): 10 s on 4 vCPUs (AMD EPYC).", "Our DFT code, r²SCAN DFPT Γ-point phonons, permittivity and Born charges with their ground state (8 atoms, 5×5×5 k-mesh, further k-points of its own for the field's response): 48 s on 16 vCPUs (AMD EPYC).", "pydefect, finite-size charge corrections, 28 runs: 2 to 3 s each on 4 vCPUs (AMD EPYC), summing to 68 s.", "Its runs, timed or not, include those on the perfect crystal, and any on an element, but not those behind its hull of competing phases."]}}